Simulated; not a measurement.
{"title": "Electromigration: the electrons' wind on Pt as it jumps into a vacancy of PtAl", "method": "Plane-wave PAW DFT, at 570 eV with a Fermi–Dirac smearing of 0.1 eV and no spin–orbit coupling, in a cell of 128 sites at the cold lattice. r²SCAN relaxed this named jump's ends, from shaken starts, and its path, by a nudged elastic band of five images that also tried three routes to the side, and searched its start and top for lower electronic states. Other routes through the crystal weren't searched here. On a spline through that band, and with no further relaxation, 11 images gave self-consistent Hamiltonians on 4×4×4 k-points, which the program projected on s, p and d orbitals on 2×2×2. The highest energy is that of a parabola through the top three. The wind is from our own script, and not from that program. It sets each Hamiltonian into the infinite crystal, solves for the scattered waves at the Fermi level (broadened by 0.06 eV) to all orders, fills them as a current would with one relaxation time for all, and sums their work on the atom and its yielding neighbours. Between images it interpolates the Hamiltonians by a cubic, and takes more points of that wherever the force peaks. PBEsol, RPBE and LAK take the same path, scaled to each one's own volume of the crystal, and start from the same spin state. This is a jump in the bulk, whereas atoms in a thin line mostly move along its boundaries and faces. LAK's energies aren't given.", "our tests": "From cells of 64 sites to ones of 108 or 125, r²SCAN's K changed by 1 to 11% for the own atoms of Al, Cu and Mo, by 9 µΩ·cm (over half of a value near zero) for Rh's, and by 40% for Ni in NiAl. From about 100 sites to twice as many, it changed by 7% for that jump and by 4% for one of Al in CuAl2. Twice as many images changed it by 2% or less for Mn in Cu and Nb in Al3Nb, by 3 and 12 µΩ·cm (17% and nearly all, of values near zero) for Ir in IrAl and Rh in RhSi, and by 6 to 48% for Co in Cu, Rh, Ir, W and Co2Si, whose electronic state seems to switch on the way. A band of 11 images changed it by at most 5% in five crooked jumps, and twice the broadening raised Mo's by 11%. On unrelaxed jumps in PBEsol, a rough second route through the program's own linear response gave the force at the top within about 15% in Cu and Al and 35% in Mo. The single relaxation time is untested, and matters most where electrons and holes nearly cancel.", "lab check": "This method missed its lab check. Against 14 firmly measured effective charges times resistivities, nearly all in noble or simple metals, the main method had the wrong sign in 1 (sodium, whose cold cell distorted), and erred by a factor of 1.7 on average, with a wrong sign counted as tenfold. Against 14 less certain ones it had the wrong sign in 4, and the factor was 3.3. In transition metals its sign was wrong in 3 of 4. Most measurements include the direct force, and laboratories differ severalfold. We found none for Ru, Mo, Rh, Ir, W or a compound.", "host": {"formula": "PtAl", "structure": "B20", "space group": "P2_13 (198)", "a, b and c in r²SCAN, Å": [4.88, 4.88, 4.88]}, "jump": {"sites": "from the Pt site to another", "length, Å": 3.02, "in units of a, b and c": [0.19, -0.31, 0.5], "its path, in r²SCAN": "With its copies this jump leads through the whole crystal."}, "result": {"about": "K is the current's work over the whole jump, divided by the jump's length, the charge e and the current density. It's negative where the atom is pushed along the electrons' flow, towards the anode, and K over the metal's resistivity is the wind's part of this jump's effective charge Z*. The field's direct force isn't in it. An element's measured Z* combines all the jumps that carry it through the crystal, and a solute's also has the flow of vacancies around it.", "the wind's coefficient K, in µΩ·cm, for a current along the jump": {"r²SCAN": -452, "PBEsol": -445, "RPBE": -402, "LAK": -457}, "K with the Fermi level 0.05 eV lower and higher, in r²SCAN": [-370, -484], "direction": "As calculated, with the current along the jump, the wind pushes it along the electrons' flow in each method, and their range is 13% of their mean. K's real sign may be the opposite, since this method often had the wrong sign against the few, uncertain measurements in transition metals.", "the size of its mean force at 10 MA/cm², in r²SCAN, eV/µm": 0.45, "the highest energy over the start, with no current, eV": {"r²SCAN": 2.38, "PBEsol": 2.37, "RPBE": 2.08}, "rates": {"about": "The common logarithm of (kT/h) exp(−E/kT), per second, for this jump once the vacancy is there, with the highest energy as E. The prefactor is assumed, so it may be a power of ten or two off. In our tests, larger cells changed such barriers by up to 7%, or by up to about 2.5 powers of ten at 105 °C.", "105 °C": {"r²SCAN": -18.8, "PBEsol": -18.7, "RPBE": -14.8}, "400 °C": {"r²SCAN": -4.7, "PBEsol": -4.6, "RPBE": -2.4}}}, "along the path, in r²SCAN": {"the atom's progress along the jump at each image, Å": [0.05, 0.25, 0.51, 0.81, 1.14, 1.46, 1.79, 2.11, 2.42, 2.69, 2.92], "energy at each image, eV": [0.0, 0.21, 0.79, 1.58, 2.19, 2.38, 2.11, 1.48, 0.76, 0.21, 0.0], "K in each stretch between images, µΩ·cm": [55, 80, -138, -765, -1218, -1234, -911, -294, 81, 236], "its nearest atoms in r²SCAN, Å": {"at the start": ["1 Al at 2.54", "1 Al at 2.55", "1 Al at 2.56", "1 Al at 2.59", "1 Al at 2.62", "1 Al at 2.63", "1 Al at 2.64", "1 Pt at 2.97", "1 Pt at 3.02", "2 Pt at 3.03", "1 Pt at 3.04"], "at the top": ["1 Al at 2.33", "1 Al at 2.46", "1 Al at 2.48", "1 Al at 2.59", "1 Pt at 2.66", "1 Al at 2.67"]}, "the whole defect's resistivity, µΩ·cm per at.%": {"by our script, with Ziman's formula, along the jump": {"at the start": 45.9, "at the middle image": 180.0}}}, "series": ["The electrons' wind on the host atoms in conductors for wiring"], "structures, in r²SCAN": {"crystal": {"primitive vectors, Å": [[4.8798, 0.0, 0.0], [0.0, 4.8798, 0.0], [0.0, 0.0, 4.8798]], "atoms, Å": ["Al 4.1192 4.1192 4.1192", "Al 3.2006 0.7606 1.6793", "Al 1.6793 3.2006 0.7606", "Al 0.7606 1.6793 3.2006", "Pt 0.756 0.756 0.756", "Pt 1.684 4.1239 3.1959", "Pt 3.1959 1.684 4.1239", "Pt 4.1239 3.1959 1.684"], "supercell, in primitive vectors": [[2, 0, 2], [0, 2, 2], [0, -2, 2]]}, "the jump's two sites, Å": [[0.756, 0.756, 0.756], [1.684, -0.756, 3.1959]], "the atom and its nearest at the start, from its first site": ["Pt 0.009 -0.033 0.035", "Al 0.953 -2.394 0.048", "Al 0.047 0.88 2.417", "Al 2.383 -0.058 0.987", "Al -2.415 -0.008 0.936", "Al -1.509 -1.523 -1.502", "Al 0.922 2.433 0.011", "Al 0.004 0.919 -2.431", "Pt -1.433 -2.443 0.989", "Pt 2.433 0.917 -1.491", "Pt 0.93 -1.51 -2.442", "Pt -2.428 0.925 -1.5", "Pt -1.508 2.441 0.931", "Al -1.54 -1.515 3.35", "Al 3.358 -1.52 -1.504", "Al -1.513 3.357 -1.514", "Pt 2.408 0.892 3.361", "Pt 3.334 -2.433 0.961", "Pt -2.435 0.934 3.361", "Pt 3.359 2.419 0.936", "Pt 0.931 3.371 2.439"], "the atom and its nearest at the top, from its first site": ["Pt 0.13 -0.598 1.356", "Al -0.04 1.254 2.765", "Al 2.485 -0.014 0.941", "Al 0.935 -2.471 -0.061", "Al -2.35 -0.026 0.88", "Pt -1.567 -2.585 0.874", "Al -1.49 -1.492 3.284", "Al 0.898 2.393 0.086", "Al -1.454 -1.479 -1.456", "Pt 2.425 0.889 3.364", "Pt -1.497 2.427 0.948", "Al 0.003 -4 2.424", "Pt 0.006 -0.029 4.906", "Pt -2.483 0.955 3.391", "Pt 3.344 -2.435 0.939", "Al 3.331 -1.503 3.323", "Pt 2.377 0.926 -1.457", "Pt 0.918 -1.5 -2.428", "Al -0.022 0.866 -2.396", "Pt -2.405 0.91 -1.481", "Al 0.934 -2.431 4.925"]}, "run_times": ["r²SCAN relaxation of the perfect crystal (8 atoms): 20 s on 8 vCPUs (Intel Xeon).", "r²SCAN relaxations and nudged elastic band in the DFT code, in which at least one calculation stopped for want of memory (127 atoms): 9,367 s on 16 vCPUs (AMD EPYC 9755).", "r²SCAN relaxations and nudged elastic band in the DFT code (127 atoms): 148 s on one H100.", "r²SCAN single points along a jump, with their models in local orbitals, in the DFT code (127 atoms): 5,301 s on 32 vCPUs (AMD EPYC).", "PBEsol stresses of the perfect crystal, for its volume, in the DFT code (8 atoms): 42 s on 8 vCPUs (AMD EPYC).", "PBEsol single points along a jump, with their models in local orbitals, in the DFT code (127 atoms): 3,445 s on 32 vCPUs (AMD EPYC).", "RPBE stresses of the perfect crystal, for its volume, in the DFT code (8 atoms): 42 s on 8 vCPUs (AMD EPYC).", "RPBE single points along a jump, with their models in local orbitals, in the DFT code (127 atoms): 7,746 s on 32 vCPUs (AMD EPYC 9755).", "LAK stresses of the perfect crystal, for its volume, in the DFT code (8 atoms): 61 s on 8 vCPUs (AMD EPYC).", "LAK single points along a jump, with their models in local orbitals, in the DFT code (127 atoms): 3,455 s on 32 vCPUs (AMD EPYC).", "r²SCAN residual resistivity in the DFT code (127 atoms): 1,650 s on 16 vCPUs (Intel Xeon)."]}